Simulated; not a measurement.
{"formula": "Ti6ZnAl5", "space_group": "Cmmm", "property": "Bader charges", "method": {"name": "r²SCAN, with Bader's analysis of the density", "program": "our DFT code", "known_error": "In our tests on over 100 crystals, our DFT code's and VASP's mean charges of an element differed by 0.01 e in the median, and by about 0.3 e at most, in perchlorates, where our DFT code's match a calculation with all the electrons."}, "notes": ["Sites are numbered by element in the order of the structure's list, and are given only where an element's atoms differ by 0.05 e or more.", "A Bader charge is not an oxidation state: in a salt it's usually smaller, and in an alloy it also counts how the atoms share the space.", "Our own script averages the atoms' charges, and gives any maximum of the density on a bond between two like atoms of a non-metal or metalloid to those atoms.", "Electrons between the atoms, as in an electride, count as an atom's unless the density has a maximum there.", "The remaining notes are on the crystal's structure and ground state.", "r²SCAN can give a metal moments that are too large, or that the real one lacks, and can choose the wrong order."], "caution": "The crystal's structure or ground state is in some doubt; see the notes after the results.", "values": {"mean_charges_e": {"Ti": 0.81, "Zn": -1.21, "Al": -0.73}, "charges_of_unlike_sites_e": {"Al1": -0.82, "Al2": -0.64, "Al3": -0.77}, "mean_basin_volumes_Å3": {"Ti": 12.8, "Zn": 19.8, "Al": 19.1}}, "structure": {"cell": {"a": 3.939, "b": 11.859, "c": 8.23}, "sites": [["Ti", "4k", 0, 0, 0.2508], ["Ti", "8n", 0, 0.3333, 0.248], ["Zn", "2b", 0.5, 0, 0], ["Al", "2c", 0.5, 0, 0.5], ["Al", "4i", 0, 0.1651, 0], ["Al", "4j", 0, 0.1672, 0.5]], "relaxed_in": "r²SCAN", "starting_structure": "a calculated one from the Alexandria database"}, "ground_state": {"method": "r²SCAN", "program": "our DFT code", "energy_above_hull_meV_per_atom": 3, "magnetic_order": "antiferromagnetic", "kind_of_order_is_decided_in_this_method": false}, "notes_on_the_results": {"notes": ["The remaining notes are on the crystal's structure and ground state.", "The magnetic order is undecided, since the lowest states are too close to rank with confidence.", "In its magnetic order, a distortion strains the crystal by up to 0.4% and shifts atoms by up to 0.01 Å, which is averaged out in the structure that is given."]}, "run_times": {"this_property": ["Our DFT code, r²SCAN single point with Bader charges (24 atoms, 288 k-points, spin-polarised): 1.8 min on 16 vCPUs (AMD EPYC)."]}}